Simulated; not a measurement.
{"formula": "MgInCrO4", "space_group": "P4_122", "property": "electric field gradients and quadrupole couplings", "method": {"name": "r²SCAN+U (U = 1 eV on Cr)", "program": "dft", "known_error": "In our tests on 74 crystals, none a known magnet or with a U, 83 quadrupole couplings lay typically 10% from the measured ones, but small ones can be far off, and in four salts with nearly degenerate d orbitals Fe's Mössbauer splittings were mostly 1.6 to 3 times too large."}, "notes": ["The gradients are for atoms at rest. Vzz is the tensor's principal value of largest size. A coupling is the size of eQVzz/h, for the isotope's tabulated quadrupole moment Q (Stone, IAEA, INDC(NDS)-0833, 2021). A site's number counts its element's sites in the structure's order.", "Spin–orbit coupling is left out, which can move the gradients at and beside In. In our tests it moved some heavy elements' by next to nothing, and Bi's in Bi₂Se₃ by over half.", "The gradients are those of the magnetic state, whose order, uneven filling of the orbitals or slight distortion can give a site a gradient or an asymmetry that the structure's symmetry forbids. Where it makes a site's atoms differ, the largest is given. An NQR line leaves out the hyperfine field of that order, which would split it.", "The remaining notes are on the crystal's structure and ground state.", "In our tests on oxides, the gap in r²SCAN with a U missed measured ones by 0.5 eV on average, and was about as often too wide as too narrow.", "r²SCAN+U can choose the wrong magnetic order, or give one to a crystal that really has none."], "values": {"sites": {"Mg": {"Vzz_1e21_V_per_m2": 0.13, "asymmetry": 0.1, "isotope": "25Mg", "quadrupole_coupling_size_MHz": 0.624, "highest_NQR_line_MHz": 0.187}, "In": {"Vzz_1e21_V_per_m2": -4.55, "asymmetry": 0.35, "Vzz_axis": "at 46° to its shortest bond (to O)", "isotope": "115In", "quadrupole_coupling_size_MHz": 84.9, "highest_NQR_line_MHz": 14.0}, "Cr": {"Vzz_1e21_V_per_m2": -0.5, "asymmetry": 0.29, "isotope": "53Cr", "quadrupole_coupling_size_MHz": 1.82, "highest_NQR_line_MHz": 0.922}, "O1": {"Vzz_1e21_V_per_m2": 0.38, "asymmetry": 0.33, "isotope": "17O", "quadrupole_coupling_size_MHz": 0.236, "highest_NQR_line_MHz": 0.069}, "O2": {"Vzz_1e21_V_per_m2": -0.63, "asymmetry": 0.06, "isotope": "17O", "quadrupole_coupling_size_MHz": 0.39, "highest_NQR_line_MHz": 0.117}}}, "structure": {"cell": {"a": 6.13, "c": 8.595}, "sites": [["Mg", "4c", 0.2509, 0.2509, 0.375], ["In", "4a", 0, 0.2631, 0], ["Cr", "4b", 0.5, 0.2641, 0], ["O", "8d", 0.0283, 0.2661, 0.7481], ["O", "8d", 0.267, 0.4918, 0.9836]], "relaxed_in": "r²SCAN+U (U = 1 eV on Cr)", "starting_structure": "a calculated one from the Open Quantum Materials Database"}, "ground_state": {"method": "r²SCAN+U", "program": "dft", "energy_above_hull_meV_per_atom": 42, "magnetic_order": "antiferromagnetic"}, "notes_on_the_results": {"notes": ["By Löwdin's projections, In's p orbital along the axis of Vzz holds 0.43 electrons, and the two across it 0.42 each on average. These counts move charge from anions to cations, so they compare only between sites with like neighbours, and to about 0.03 electron. In our tests an imbalance of under 0.2 electron followed the gradient poorly."]}, "run_times": {"this_property": ["r²SCAN+U single point with electric field gradients (56 atoms, 54 k-points, spin-polarised): 49 s on 16 vCPUs (AMD EPYC).", "r²SCAN+U single point (56 atoms, 54 k-points, spin-polarised): 63 s on 16 vCPUs (AMD EPYC).", "Together these used 30 vCPU-minutes."]}}